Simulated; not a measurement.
{"formula": "Ca2SiB2O7", "space_group": "P-42_1m", "property": "orbital make-up of the electronic states", "method": {"name": "r²SCAN, with Löwdin's projections of the states", "program": "our DFT code", "known_error": "In our tests on 61 crystals, our DFT code and VASP agreed within 0.05 eV on a centre and 1 point on a share nine times in ten, but another choice of orbitals often changes a share by 10 to 60% of itself, and typically moves a centre by 0.1 eV, or by 0.3 for an early metal's d and 0.7 for a metal's p."}, "notes": ["Our DFT code projects the states on free atoms' orbitals, made orthogonal by Löwdin's method, and our own script averages over energy, so counts and shares are approximate.", "A shell's centre is the mean energy of the middle 80% of its filled states, over all its element's atoms, and its marks are the means around their 10% and 90% points. Its count includes its share of the bonds, so a formally empty shell has one too.", "What a shell has below the lowest energy that is counted, as in the 2s bands of N, O and F, is left out, so its count can be short.", "Energies are from the valence-band top, and states are counted down to −12 eV. A shell may have gaps between its marks, so its centre is a mean and needn't be a level. Weight in a distant band can pull a mark far out, and the centre too.", "The shares of the highest filled and the lowest empty state are means over any states that are degenerate with them. Those within 0.3 eV can differ, since a flatter band nearby can outweigh that state.", "The empty d shell of Ca is projected on for the shares, and not for the counts.", "The d shell of Ca is wide enough to take in part of the neighbours' states, so its weight in the filled states can be too high.", "The remaining notes are on the crystal's structure and ground state.", "The gap in r²SCAN is typically 20 to 30% too narrow, by our tests."], "caution": "Some of these results are doubtful; see the notes after them.", "structure": {"cell": {"a": 7.103, "c": 4.806}, "sites": [["Ca", "4e", 0.1604, 0.6604, 0.4895], ["Si", "2a", 0, 0, 0], ["B", "4e", 0.3671, 0.8671, 0.038], ["O", "2c", 0, 0.5, 0.8414], ["O", "4e", 0.3559, 0.8559, 0.7513], ["O", "8f", 0.0788, 0.1764, 0.8132]], "relaxed_in": "r²SCAN", "starting_structure": "a measured one from the Crystallography Open Database"}, "values": {"filled_shells": {"Si 3p": {"electrons_per_atom": 0.9, "centre_eV": -4.86, "lower_mark_eV": -7.2, "upper_mark_eV": -2.8}, "B 2p": {"electrons_per_atom": 1.0, "centre_eV": -5.02, "lower_mark_eV": -7.6, "upper_mark_eV": -2.7}, "O 2p": {"electrons_per_atom": 5.1, "centre_eV": -2.71, "lower_mark_eV": -6.3, "upper_mark_eV": -0.3}}, "shares_within_0.3_eV_of_the_valence_band_top_percent": {"O 2p": 95, "Ca 3d": 3, "B 2p": 1, "the rest": 2}, "shares_within_0.3_eV_of_the_conduction_band_bottom_percent": {"Ca 3d": 24, "O 2p": 4, "B 2p": 2, "Si 3p": 1, "the rest": 69}, "shares_of_the_highest_filled_state_percent": {"O 2p": 96, "Ca 3d": 2, "B 2p": 1, "the rest": 2}, "shares_of_the_lowest_empty_state_percent": {"Ca 3d": 18, "O 2p": 2, "B 2p": 1, "the rest": 78}}, "ground_state": {"method": "r²SCAN", "program": "our DFT code", "energy_above_hull_meV_per_atom": 0, "magnetic_order": "none"}, "notes_on_the_results": {"notes": ["The rest of the states lies in shells that aren't named, such as most elements' outer s, or in no orbital, as between the atoms. At the conduction-band bottom it is so large that the named shells are a poor description. Most metals' empty p shells aren't projected on, so their neighbours' counts and shares take in part of that weight."]}, "run_times": {"this_property": ["Our DFT code, r²SCAN single point with density of states, 2 runs (24 atoms, 80 k-points, 768-point k-mesh for the density of states): 22 to 25 s each on 16 vCPUs (AMD EPYC).", "Of these, the runs added for the analysis of the shells used 6.7 vCPU-minutes.", "Of these, the runs added for the analysis of the band edges used 5.9 vCPU-minutes."]}}